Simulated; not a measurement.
{"formula": "Tb5Tl3", "space_group": "I4/mcm", "property": "electric field gradients and quadrupole couplings", "method": {"name": "r²SCAN", "program": "our DFT code", "known_error": "These runs use our DFT code's usual PAW data, as the ground state did."}, "notes": ["The gradients are for atoms at rest. Vzz is the tensor's principal value of largest size. A site's number counts its element's sites in the structure's order.", "Spin–orbit coupling is left out, which can move the gradients at and beside Tl. In our tests it moved some heavy elements' by next to nothing, and Bi's in Bi₂Se₃ by over half.", "We haven't compared a gradient at Tl1 and Tl2 with measurement, so the known error doesn't cover it.", "The gradients are those of the magnetic state, whose order, uneven filling of the orbitals or slight distortion can give a site a gradient or an asymmetry that the structure's symmetry forbids. Where it makes a site's atoms differ, the largest is given.", "In our tests on five metals of lanthanides with 4f in the core, each relaxed in both codes, our DFT code's and VASP's gradients at atoms other than the lanthanide and Pt differed by up to a quarter, and small ones and their asymmetries by more.", "The remaining notes are on the crystal's structure and ground state.", "Tb is calculated as trivalent, with its 4f electrons held in the core, so their moment and levels are left out. Its PAW file is pslibrary's, regenerated with an added f projector that was set by agreement with VASP.", "The ground state's values with spin–orbit coupling are our DFT code's without it, plus the changes that VASP finds in r²SCAN, since our DFT code can't add it with our PAW files that hold 4f electrons in the core."], "caution": "Some of these results are doubtful; see the notes after them.", "values": {"sites": {"Tb1": {"Vzz_1e21_V_per_m2": null}, "Tb2": {"Vzz_1e21_V_per_m2": null}, "Tl1": {"Vzz_1e21_V_per_m2": 45.4, "asymmetry": 0.0, "Vzz_axis": "along c (towards a neighbouring Tl)"}, "Tl2": {"Vzz_1e21_V_per_m2": 14.9, "asymmetry": 0.88, "Vzz_axis": "along c"}}}, "structure": {"cell": {"a": 12.106, "c": 6.231}, "sites": [["Tb", "4b", 0, 0.5, 0.25], ["Tb", "16k", 0.0836, 0.2167, 0], ["Tl", "4a", 0, 0, 0.25], ["Tl", "8h", 0.1597, 0.6597, 0]], "relaxed_in": "r²SCAN", "starting_structure": "a calculated one from the Materials Project"}, "ground_state": {"method": "r²SCAN", "program": "our DFT code", "energy_above_hull_meV_per_atom": null, "magnetic_order_without_4f_moments": "ferromagnetic"}, "notes_on_the_results": {"notes": ["In 10²¹ V/m², Vzz comes out as +20.4 (asymmetry 0.00) at Tb1 and −7.87 (asymmetry 0.36) at Tb2. That isn't given as a value, since the 4f electrons are frozen as a round shell, which leaves out their own gradient.", "By Löwdin's projections in our DFT code, Tl1's p orbital along the axis of Vzz holds 0.65 electrons, and the two across it 0.98 each on average; Tl2's p orbital along the axis of Vzz holds 0.91 electrons, and the two across it 0.93 each on average. These counts move charge from anions to cations, so they compare only between sites with like neighbours, and to about 0.03 electron. In our tests such counts followed large changes of a gradient, but not always those of about 10%.", "Where the asymmetry is near 1, Vzz's sign and axis say little.", "The remaining notes are on the crystal's structure and ground state.", "DFT often gives a metal weak moments, outside its 4f shells, that the real one lacks, so this one's may not be real. In the real crystal, ordered 4f spins can induce such weak moments, and set their order.", "We don't give the energy above the hull, which is in doubt."]}, "run_times": {"this_property": ["Our DFT code, r²SCAN single point with electric field gradients (16 atoms, 500 k-points, spin-polarised): 3.4 min on 16 vCPUs (Intel Xeon).", "Our DFT code, r²SCAN single point with electric field gradients on a coarser k-mesh as a check (16 atoms, 192 k-points, spin-polarised): 4.3 min on 4 vCPUs (Intel Xeon).", "Our DFT code, r²SCAN single point, 2 runs (16 atoms, 192 k-points, spin-polarised): 56 to 64 s each on 16 vCPUs (AMD EPYC).", "Together these used 1.7 vCPU-hours."]}}